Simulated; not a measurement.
{"formula": "Au6GaAl2", "space_group": "C2/c", "property": "electric field gradients and quadrupole couplings", "method": {"name": "r²SCAN", "program": "dft", "known_error": "These runs use's own PAW data, which differ from the ground state's."}, "notes": ["The gradients are for atoms at rest. Vzz is the tensor's principal value of largest size. A coupling is the size of eQVzz/h, for the isotope's tabulated quadrupole moment Q (Stone, IAEA, INDC(NDS)-0833, 2021). A site's number counts its element's sites in the structure's order.", "Spin–orbit coupling is left out, which can move the gradients at and beside Au. In our tests it moved some heavy elements' by next to nothing, and Bi's in Bi₂Se₃ by over half."], "caution": "Some of these results are doubtful; see the notes after them.", "structure": {"cell": {"a": 16.456, "b": 8.973, "c": 4.383, "beta": 103.35}, "sites": [["Au", "8f", 0.0743, 0.1022, 0.0165], ["Au", "8f", 0.0958, 0.3917, 0.3127], ["Au", "8f", 0.2368, 0.393, 0.8504], ["Ga", "4e", 0, 0.6558, 0.25], ["Al", "8f", 0.1688, 0.149, 0.5786]], "relaxed_in": "r²SCAN", "starting_structure": "a calculated one from the Alexandria database"}, "values": {"sites": {"Au1": {"Vzz_1e21_V_per_m2": 12.5, "asymmetry": 0.34, "Vzz_axis": "at 75° to its shortest bond (to Ga)", "isotope": "197Au", "quadrupole_coupling_size_MHz": 166, "highest_NQR_line_MHz": 84.5}, "Au2": {"Vzz_1e21_V_per_m2": 11.3, "asymmetry": 0.62, "Vzz_axis": "at 75° to its shortest bond (to Al)", "isotope": "197Au", "quadrupole_coupling_size_MHz": 150, "highest_NQR_line_MHz": 79.6}, "Au3": {"Vzz_1e21_V_per_m2": 14.0, "asymmetry": 0.41, "Vzz_axis": "at 78° to its shortest bond (to Al)", "isotope": "197Au", "quadrupole_coupling_size_MHz": 185, "highest_NQR_line_MHz": 95.0}, "Ga": {"Vzz_1e21_V_per_m2": 6.22, "asymmetry": 0.83, "isotope": "69Ga", "quadrupole_coupling_size_MHz": 25.7, "highest_NQR_line_MHz": 14.3}, "Al": {"Vzz_1e21_V_per_m2": 2.06, "asymmetry": 0.58, "isotope": "27Al", "quadrupole_coupling_size_MHz": 7.32, "highest_NQR_line_MHz": 2.07}}}, "ground_state": {"method": "r²SCAN", "program": "dft", "energy_above_hull_meV_per_atom": 37, "magnetic_order": "none"}, "notes_on_the_results": {"notes": ["By Löwdin's projections in the DFT code, Au1's d orbitals hold 9.65 electrons, and dxy + dx²−y² − (dxz + dyz)/2 − dz² is −0.05, with z along the axis of Vzz; Au2's d orbitals hold 9.66 electrons, and dxy + dx²−y² − (dxz + dyz)/2 − dz² is −0.05, with z along the axis of Vzz; Au3's d orbitals hold 9.65 electrons, and dxy + dx²−y² − (dxz + dyz)/2 − dz² is −0.05, with z along the axis of Vzz. These counts move charge from anions to cations, so they compare only between sites with like neighbours, and to about 0.03 electron. A positive imbalance makes Vzz more positive, but uneven p orbitals, which aren't counted, often outweigh it.", "The gradient at Au1, Au2 and Au3 is less sure than the known error says. Those of linear gold(I) were 11 to 38% too small, and those of square-planar gold(III) up to 1.9 mm/s off, most of all where the measured one is near zero.", "At Ga and Al, a coarser mesh of k-points may change the gradient by up to a quarter, or by 0.04 × 10²¹ V/m² where it is small.", "Where the asymmetry is near 1, Vzz's sign and axis say little."]}, "run_times": {"this_property": ["r²SCAN single point with electric field gradients (18 atoms, 640 k-points): 2.2 min on 16 vCPUs (Intel Xeon).", "r²SCAN single point with electric field gradients on a coarser k-mesh as a check (18 atoms, 288 k-points): 2.4 min on 4 vCPUs (Intel Xeon).", "r²SCAN single point (18 atoms, 288 k-points): 55 s on 16 vCPUs (Intel Xeon).", "Together these used 60 vCPU-minutes."]}}